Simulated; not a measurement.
{"formula": "C32H36AsClNO4Rh", "space_group": "P1", "property": "effective masses", "method": {"name": "r²SCAN+rVV10 without spin–orbit coupling or phonons, as the bare bands' conductivity masses, averaged over each edge's carriers at 300 K", "program": "The DFT code and BoltzTraP2 26.3.1"}, "notes": ["A carrier's mass is the harmonic mean over directions.", "The distance to the next band is the least at one k-point, among the states within 0.1 eV of the edge.", "A density-of-states mass gives the effective density of states at 300 K, and can lie under the conductivity mass where a band isn't parabolic.", "Values are capped at 50 mₑ. A heavier mass is only rough, and the interpolation's noise can make it far too light.", "Coordinates of k are in the reciprocal axes of the conventional cell.", "The remaining notes are on the crystal's structure and ground state.", "In a crystal of molecules, the gap in r²SCAN+rVV10 was typically 35 to 45% narrower than by G₀W₀ in our tests."], "caution": "The crystal's structure or ground state is in some doubt; see the notes after the results.", "structure": {"cell": {"a": 8.156, "b": 9.393, "c": 10.689, "alpha": 87.83, "beta": 70.53, "gamma": 68.84}, "sites": [["N", "1a", 0.0339, 0.0022, -0.0069], ["H", "1a", 0.0325, 0.6257, 0.8218], ["H", "1a", -0.0116, 0.2123, 0.4739], ["H", "1a", 0.0803, 0.4657, 0.2322], ["H", "1a", 0.0745, 0.1914, 0.2377], ["H", "1a", 0.1057, 0.8925, 0.0076], ["H", "1a", 0.0579, 0.7374, 0.448], ["H", "1a", 0.2218, 0.0012, 0.1703], ["H", "1a", 0.1482, 0.1637, 0.6397], ["H", "1a", 0.2185, 0.6905, 0.6151], ["H", "1a", 0.1762, 0.4873, 0.5127], ["H", "1a", 0.263, 0.906, 0.7101], ["H", "1a", 0.438, 0.3727, 0.9967], ["H", "1a", 0.3084, 0.4187, 0.8862], ["H", "1a", 0.3447, 0.4298, 0.2681], ["H", "1a", 0.3296, 0.3454, 0.6688], ["H", "1a", 0.3991, 0.799, 0.243], ["H", "1a", 0.5034, 0.2402, 0.8572], ["H", "1a", 0.4592, 0.5911, 0.7848], ["H", "1a", 0.4712, 0.8437, 0.8247], ["H", "1a", 0.559, 0.8429, 0.1064], ["H", "1a", 0.5206, 0.6284, 0.4183], ["H", "1a", 0.5616, 0.9828, 0.2856], ["H", "1a", 0.6031, 0.5434, 0.2285], ["H", "1a", 0.6179, 0.984, 0.9098], ["H", "1a", 0.6545, 0.2248, 0.1818], ["H", "1a", 0.6666, 0.5799, 0.0611], ["H", "1a", 0.5751, 0.6575, 0.5575], ["H", "1a", 0.6291, 0.8786, 0.4791], ["H", "1a", 0.6453, 0.148, 0.5839], ["H", "1a", 0.7372, 0.3525, 0.7629], ["H", "1a", 0.7912, 0.959, 0.7509], ["H", "1a", 0.7873, 0.405, 0.4012], ["H", "1a", 0.9275, 0.2281, 0.067], ["H", "1a", 0.8924, 0.506, 0.4631], ["H", "1a", 0.9706, 0.5513, 0.0536], ["H", "1a", 1.02, 0.371, 0.784], ["Rh", "1a", 0.898, 0.7635, 0.2407], ["C", "1a", 0.0548, 0.1263, 0.0526], ["C", "1a", 0.0136, 0.9769, 0.4504], ["C", "1a", 0.0841, 0.0897, 0.1856], ["C", "1a", 0.0382, 0.0976, 0.5042], ["C", "1a", 0.0774, 0.8305, 0.4912], ["C", "1a", 0.2103, 0.1714, 0.9552], ["C", "1a", 0.1275, 0.0711, 0.5979], ["C", "1a", 0.1672, 0.8047, 0.5846], ["C", "1a", 0.193, 0.9246, 0.6374], ["C", "1a", 0.3877, 0.3262, 0.9323], ["C", "1a", 0.3162, 0.4007, 0.4742], ["C", "1a", 0.4092, 0.3667, 0.3374], ["C", "1a", 0.402, 0.322, 0.5622], ["C", "1a", 0.5471, 0.7836, 0.1972], ["C", "1a", 0.5869, 0.5976, 0.79], ["C", "1a", 0.5931, 0.7399, 0.8127], ["C", "1a", 0.5869, 0.2526, 0.2888], ["C", "1a", 0.6054, 0.8589, 0.2878], ["C", "1a", 0.5804, 0.2091, 0.5141], ["C", "1a", 0.6662, 0.6121, 0.1584], ["C", "1a", 0.626, 0.6483, 0.4489], ["C", "1a", 0.6442, 0.7978, 0.4016], ["C", "1a", 0.6742, 0.1742, 0.3771], ["C", "1a", 0.7414, 0.4644, 0.7776], ["C", "1a", 0.7543, 0.7511, 0.8224], ["C", "1a", 0.7555, 0.9071, 0.845], ["C", "1a", 0.8128, 0.5125, 0.3969], ["C", "1a", 0.8653, 0.5738, 0.1526], ["C", "1a", 0.8968, 0.0276, 0.9416], ["C", "1a", 0.9016, 0.475, 0.7892], ["C", "1a", 0.9089, 0.6174, 0.8105], ["C", "1a", 0.9302, 0.5262, 0.2581], ["As", "1a", 0.911, 0.0021, 0.3081], ["O", "1a", 0.2628, 0.2581, 0.0176], ["O", "1a", 0.2722, 0.1378, 0.836], ["O", "1a", 0.7897, 0.1532, 0.9302], ["O", "1a", 0.8922, 0.8931, 0.9057], ["Cl", "1a", 0.2201, 0.6847, 0.1085]], "relaxed_in": "r²SCAN+rVV10", "starting_structure": "a measured one from the Crystallography Open Database"}, "values": {"electron_mass_mₑ": 13, "electron_masses_by_direction_mₑ": {"at 15° from [10−1]": 7.2, "at 12° from [1−11]": 14, "at 18° from [011]": 34}, "electron_density_of_states_mass_mₑ": 7.9, "effective_density_of_conduction_states_at_300_K_per_cm3": 5.6e+20, "conduction_bottom_at": "zone-boundary point k = (0, 0.5, −0.5)", "distance_to_the_next_conduction_band_eV": 0.04, "hole_mass_mₑ": "over 50", "hole_masses_by_direction_mₑ": {"at 2° from a": "over 50", "at 9° from the normal to the ab plane": "over 50", "at 4° from the normal to the ac plane": "over 50"}, "hole_density_of_states_mass_mₑ": 20, "effective_density_of_valence_states_at_300_K_per_cm3": 2.3e+21, "valence_top_at": "zone-boundary point k = (0, 0, 0.5)", "distance_to_the_next_valence_band_eV": 0.49}, "ground_state": {"method": "r²SCAN+rVV10", "program": "dft", "energy_above_hull_meV_per_atom": 195, "magnetic_order": "none"}, "notes_on_the_results": {"notes": ["The valence band comes within 0.02 eV of its top at the zone-boundary point k = (0, 0.5, −0.5) too.", "Holes, whose edge lies at the zone-boundary point k = (0, 0, 0.5): 410 mₑ at 2° from a, 3900 at 9° from the normal to the ab plane and 6000 at 4° from the normal to the ac plane, with a harmonic mean of 1100. Their band comes within 0.02 eV of that edge at the zone-boundary point k = (0, 0.5, −0.5), where the gap counts as direct. Their density-of-states mass, with all bands and valleys, is 20.3 mₑ. At the edge's own wavevector, the next band lies 0.49 eV lower. Among the states within 0.1 eV of the edge, that vertical distance is no smaller.", "The remaining notes are on the crystal's structure and ground state.", "The crystal's relaxation moved far from the starting structure.", "Its volume ends 8% smaller than in the measured structure from which it began. The calculation leaves out thermal and zero-point expansion."], "on_the_method": {"known_error": "We have no test on crystals of molecules or on bands as narrow as its electrons' and holes', whose masses depend strongly on the functional, and whose real carriers often hop as small polarons."}}, "run_times": {"this_property": ["r²SCAN+rVV10 single point with band energies, 4 runs (76 atoms, 18 k-points): from 25 s (bands at 42 k-points) to 3.5 min (bands at 231 k-points) on 16 vCPUs, summing to 6.9 min.", "BoltzTraP2, band interpolation and Boltzmann transport (76 atoms, 7 bands, 237 irreducible k-points): 4 s on 4 vCPUs (Intel Xeon).", "Together these used 1.9 vCPU-hours."]}}